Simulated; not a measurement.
{"title": "First ligand exchange, on α-cristobalite SiO₂(101) with 4.9 single silanols per nm²: TiBr₄ binds at O–H and loses Br as HBr", "sort": "first ligand exchange", "process": "Steps of this sort occur in a precursor's half-cycle of atomic layer deposition. These molecules and this surface are one of many combinations that were calculated for comparison, and need not be a working process.", "equation": "O–H* + TiBr₄ → O–TiBr₃* + HBr", "notation": "A star marks what is bound to the surface.", "surface": "α-cristobalite SiO₂(101) with 4.9 single silanols per nm²", "molecules": ["TiBr₄, titanium tetrabromide", "HBr, hydrogen bromide"], "series": [{"series": "on several surfaces: TiBr₄ binds at X–H and loses Br as HBr", "what_changes": "the surface", "here": "α-cristobalite SiO₂(101) with 4.9 single silanols per nm²"}, {"series": "on α-cristobalite SiO₂(101) with 4.9 single silanols per nm²: MBr₄ binds at O–H and loses Br as HBr", "what_changes": "the central atom M", "here": "Ti"}, {"series": "on α-cristobalite SiO₂(101) with 4.9 single silanols per nm²: TiL₄ binds at O–H and loses L as HL", "what_changes": "the ligand L", "here": "Br"}], "method": {"slab": "The slab was cut from the bulk crystal, with two sheets of tetrahedra. Its lowest layers are held at the bulk's places, and their cut bonds are capped with H. Its top was annealed with the learned potential PET-MAD-S 1.6, and r²SCAN+rVV10 then chose among several forms. The cell has r²SCAN+rVV10's own lattice constants. For this record DFT relaxed all but the 40 held atoms of the slab's 112 (Si₃₂H₁₆O₆₄), in a periodic cell of 12.86 by 12.86 Å at 99° (1.63 nm²) that is 25 Å high. Any DFT that went into making the slab beforehand, as for its lattice constants, was done in our DFT code, another plane-wave PAW code.", "dft": "Plane-wave PAW DFT in VASP 6.6.1, with a cutoff of 500 eV, the Γ point alone, Gaussian smearing of 0.01 eV and a dipole correction. Each gas is one molecule in a box, at the same cutoff. The PAW datasets are VASP's Br_GW, H_GW, O_GW_new, Si and Ti_sv_GW, whose projectors are applied in real space on slabs. Structures were converged on r²SCAN+rVV10's own forces, to 0.03 eV/Å unless a doubt says otherwise, by our optimiser, in which a learned potential only chooses the next point. Each energy is then a single point from a fresh start, with its total moment held at a whole number. Where a closed shell on a slab had orbitals that polarise easily, or a narrow gap, a start with opposed moments was tried too, and a triplet if that won, if the gap was narrow or, in r²SCAN+rVV10, if one atom had filled and empty levels close together. A molecule with a small gap was tried at other total moments. Other methods began from r²SCAN+rVV10's moments, and on a slab kept an open shell's total. The lowest state is given, and that search can miss a lower one. The values in HSE06-D3(BJ), rev-vdW-DF2 and RPBE are such single points on r²SCAN+rVV10's structures, and not those methods' own minima or saddles. RPBE has no dispersion term, so can put a state that dispersion binds, as it does a large adsorbed molecule, far too high. Short launches in RPBE start each run, seed its spins, and print the charges of r²SCAN+rVV10's orbitals, which they then hold still. Their energies and forces, of which VASP can warn, aren't used.", "search": "Paths were searched with the potential PET-MAD (PET-MAD-S 1.6, learned from r²SCAN without spin), with D3(BJ) added. From 16 choices of reacting atoms it relaxed 202 poses with the bonds half made, tried to climb from 32 of them to saddles, and drove the bonds from 20 other starts, and found 50 paths, repeats included. The choices were of these sorts: at an OH bonded to one Si, with that group's own hydrogen; at an OH bonded to one Si, with the proton of a neighbour, an OH bonded to one Si; at an OH bonded to one Si, with that group's own hydrogen, from a start that also touches an OH bonded to one Si. A second learned potential made 155 further searches for saddles and relaxed 200 poses of the adsorbed gas. The path that is given began as the second potential's proposal. 9 of the lowest paths were then tried in DFT. Each saddle has a negative curvature in DFT, and was followed down on both sides. A lower path, or another reaction altogether, may exist. Any barrier between the gas and the path's start wasn't searched for in DFT.", "clusters": "A value “on a cluster” is the slab's in HSE06-D3(BJ), plus the named method's less HSE06-D3(BJ)'s on H8Br4O2Si2Ti, which is cut from each structure around the reacting atoms, with H on its 6 cut bonds. A gas is its own cluster. Those runs are PySCF's, all-electron and scalar-relativistic (X2C), with density fitting and no counterpoise correction. The functionals are in x2c-TZVPPall with added diffuse functions, and the VV10 and rVV10 terms are evaluated on densities that were converged without them. Whatever the cluster leaves out, such as most of a molecule's binding by dispersion, stays the hybrid's. As a test of the cut, the change from r²SCAN+rVV10 to HSE06-D3(BJ) in the barrier differs by 0.03 eV between cluster and slab, or 4% of that value. In six other cases, ωB97M-V's values on a cluster lay a mean 0.07 eV (6%) from its values on the whole slab in our DFT code, mostly binding more, and 0.19 eV (25%) for one adsorption.", "zero_point_terms": "They are harmonic, from the vibrations of 11 atoms at and around the reacting bonds, with all the others held. Each is for r²SCAN+rVV10's own states, and needn't suit a method whose value is between others. DFT's are from central differences of 0.03 Å, which soften the turning of an X–H, so that a free H₂'s or HF's reads up to about 200i cm⁻¹. "}, "known_errors": ["This sort of step missed our check against measurements. Against 4 measured apparent activation energies, of silanes with silica's OH and of water with Al–CH₃, with zero-point terms added, r²SCAN+rVV10 was off by 0.27 eV on average (31% of their mean size), and too low in 2. On the same structures the error was 0.26 eV (30%) in HSE06-D3(BJ), 0.28 eV (33%) in rev-vdW-DF2, 0.48 eV (56%) in RPBE. Of 5 differences over 0.3 eV between those cases, r²SCAN+rVV10 had the right sign in 3, and was off by 0.45 eV (55%) on average. One reference was measured in supercritical CO₂, and one is our slope through two measured rates. No barrier of a metal precursor, or on a nitride, was checked. As a rough test of energies, one molecule's ligand exchanges in r²SCAN+rVV10 released this share of a whole cycle's measured heat, which includes the film's condensation: 72% for Al₂O₃. These checks, and any counts of repeated searches, are from calculations in our DFT code, another code. On our DFT code's structures for 81 cases, VASP's barriers and energies differed from that code's by a mean 0.016 eV in r²SCAN+rVV10 (1.4% of their mean size), by 0.009 eV or less in HSE06-D3(BJ) and RPBE (under 1%), and by 0.031 eV in rev-vdW-DF2 (3%). In the 38 quickest of 64 cases that were repeated whole, r²SCAN+rVV10's values differed by a median 0.013 eV (1%). But three of those searches ended with another path or site, and had values up to fourfold, or 1.5 eV, apart.", "In 97 random steps of this kind, searched with one potential, a second search with twice the tries found a path more than 0.1 eV lower, or one with no barrier, in 16, where barriers averaged 0.9 eV. Three slower ones hadn't ended, and neither search can find a mechanism that wasn't among its routes.", "In our DFT code, a finer k-mesh moved barriers and reaction energies by under 0.01 eV on average (under 1%), and by 0.17 eV at most.", "Energies are electronic ones, extrapolated to no smearing, with no zero-point, thermal or entropy terms and no spin–orbit coupling. They hold for this slab and coverage, and the slab's size wasn't varied for this case."], "reacting_bonds": {"site_and_mechanism": "at an OH bonded to one Si, with the proton of a neighbour, an OH bonded to one Si", "bonds_to_form": ["H109–Br115", "Ti113–O98"], "bonds_to_break": ["O105–H109"], "pairs_that_the_search_drew_together": ["H102–O105"], "bonds_free_to_break_or_stay": ["Ti113–Br115", "O98–H102"]}, "outcome": "Two saddles were found on the path.", "values": [{"quantity": "barrier", "definition": "The energy of saddle 1 less that of the adsorbed complex. It's the path's largest rise from a minimum to a later saddle. The path itself starts 0.16 eV above the latter, and no barrier between those two was calculated.", "eV": {"r²SCAN+rVV10": 0.66, "HSE06-D3(BJ)": 0.66, "rev-vdW-DF2": 0.6, "RPBE": 0.85, "ωB97M-V on a cluster": 0.75}, "agreement": "The slab's 3 methods with dispersion span 0.06 eV, or 9% of r²SCAN+rVV10's value.", "zero_point_term_to_add_eV": {"r²SCAN+rVV10": -0.11}}, {"quantity": "saddle's energy from the gas", "definition": "The energy of saddle 1 less that of the reactants apart. It's negative where the saddle lies below the gas's level.", "eV": {"r²SCAN+rVV10": -0.03, "HSE06-D3(BJ)": -0.18, "rev-vdW-DF2": 0.01, "RPBE": 1.15, "ωB97M-V on a cluster": -0.08}, "agreement": "The slab's 3 methods with dispersion lie on both sides of zero, and span 0.19 eV.", "zero_point_term_to_add_eV": {"r²SCAN+rVV10": -0.09}}, {"quantity": "reverse barrier", "definition": "The energy of saddle 1 less that of the path's end. It's the largest such rise on the way back from the path's end.", "eV": {"r²SCAN+rVV10": 0.63, "HSE06-D3(BJ)": 0.72, "rev-vdW-DF2": 0.61, "RPBE": 0.92, "ωB97M-V on a cluster": 0.83}, "agreement": "The slab's 3 methods with dispersion span 0.11 eV, or 17% of r²SCAN+rVV10's value.", "zero_point_term_to_add_eV": {"r²SCAN+rVV10": -0.01}}, {"quantity": "largest rise", "definition": "Each method's own largest rise from one state to a later one, between the reactants and the products, among the states that it calculated. In r²SCAN+rVV10 it's from the adsorbed complex to saddle 1.", "eV": {"r²SCAN+rVV10": 0.66, "HSE06-D3(BJ)": 0.66, "rev-vdW-DF2": 0.6, "RPBE": 1.15, "ωB97M-V on a cluster": 0.75}, "agreement": "The slab's 3 methods with dispersion span 0.06 eV, or 9% of r²SCAN+rVV10's value.", "zero_point_term_to_add_eV": {"r²SCAN+rVV10": -0.11}}, {"quantity": "adsorption energy", "definition": "The energy of the adsorbed complex less that of the reactants apart. It's negative where the gas binds, before it reacts. Places near the reacting sites were searched, and DFT also began from the lowest pose of a separate search over the whole face.", "eV": {"r²SCAN+rVV10": -0.69, "HSE06-D3(BJ)": -0.84, "rev-vdW-DF2": -0.58, "RPBE": 0.3, "ωB97M-V on a cluster": -0.83}, "agreement": "The slab's 3 methods with dispersion agree on the sign, and span 0.26 eV, or 38% of r²SCAN+rVV10's value. RPBE, without dispersion, has the opposite sign to r²SCAN+rVV10.", "zero_point_term_to_add_eV": {"r²SCAN+rVV10": 0.02}}, {"quantity": "reaction energy", "definition": "The energy of the products apart less that of the reactants apart. It's negative where the step releases energy. The surface after was relaxed from this path's end, and may not be in its lowest form.", "eV": {"r²SCAN+rVV10": -0.24, "HSE06-D3(BJ)": -0.44, "rev-vdW-DF2": -0.21, "RPBE": 0.21, "ωB97M-V on a cluster": -0.52}, "agreement": "The slab's 3 methods with dispersion agree on the sign, and span 0.23 eV, or 96% of r²SCAN+rVV10's value. RPBE, without dispersion, has the opposite sign to r²SCAN+rVV10.", "zero_point_term_to_add_eV": {"r²SCAN+rVV10": -0.14}}, {"quantity": "reaction energy before anything leaves", "definition": "The energy of the path's end less that of the reactants apart.", "eV": {"r²SCAN+rVV10": -0.66, "HSE06-D3(BJ)": -0.9, "rev-vdW-DF2": -0.59, "RPBE": 0.23, "ωB97M-V on a cluster": -0.91}, "agreement": "The slab's 3 methods with dispersion agree on the sign, and span 0.31 eV, or 47% of r²SCAN+rVV10's value. RPBE, without dispersion, has the opposite sign to r²SCAN+rVV10.", "zero_point_term_to_add_eV": {"r²SCAN+rVV10": -0.09}}, {"quantity": "desorption energy of what leaves", "definition": "The energy of the products apart less that of the path's end. It includes the surface's relaxation afterwards, and no barrier to it was searched for.", "eV": {"r²SCAN+rVV10": 0.43, "HSE06-D3(BJ)": 0.46, "rev-vdW-DF2": 0.38, "RPBE": -0.02, "ωB97M-V on a cluster": 0.39}, "agreement": "The slab's 3 methods with dispersion agree on the sign, and span 0.08 eV, or 19% of r²SCAN+rVV10's value.", "zero_point_term_to_add_eV": {"r²SCAN+rVV10": -0.05}}], "rate_constants": {"about": "log₁₀ of rates in s⁻¹ over one saddle at one site, by harmonic transition-state theory. Each takes its method's energies, and r²SCAN+rVV10's quantum vibrations of the atoms that the zero-point terms cover, with those under 50 cm⁻¹ raised to that. The spread is that of the methods with dispersion. It isn't the whole error, since tunnelling, other paths, anharmonic motion and the other atoms' entropy are left out. None is given where a barrier is too low for the theory, or from a molecule that the method binds by under 3kT. They haven't been checked against measurements, and aren't rates of growth or etching.", "tables": [{"of": "From the gas over saddle 1. It's for a free site and an ideal gas at 1 Torr, and holds while adsorbed molecules mostly desorb again. None is given where they would mostly fill the site.", "rates": [{"celsius": 100, "log10_per_second": {"r²SCAN+rVV10": 0.6, "HSE06-D3(BJ)": 2.6, "rev-vdW-DF2": 0.1, "RPBE": -15.3, "ωB97M-V on a cluster": 1.4}, "spread_in_decades": 2.5}, {"celsius": 200, "log10_per_second": {"r²SCAN+rVV10": 0.4, "HSE06-D3(BJ)": 2.0, "rev-vdW-DF2": 0.0, "RPBE": -12.2, "ωB97M-V on a cluster": 1.0}, "spread_in_decades": 2.0}, {"celsius": 300, "log10_per_second": {"r²SCAN+rVV10": 0.3, "HSE06-D3(BJ)": 1.6, "rev-vdW-DF2": -0.1, "RPBE": -10.1, "ωB97M-V on a cluster": 0.7}, "spread_in_decades": 1.7}, {"celsius": 400, "log10_per_second": {"r²SCAN+rVV10": 0.2, "HSE06-D3(BJ)": 1.3, "rev-vdW-DF2": -0.1, "RPBE": -8.7, "ωB97M-V on a cluster": 0.6}, "spread_in_decades": 1.4}]}, {"of": "From the adsorbed complex over saddle 1. The molecule can desorb instead, so this doesn't rank gases by how readily they react.", "rates": [{"celsius": 100, "log10_per_second": {"r²SCAN+rVV10": 4.7, "HSE06-D3(BJ)": 4.7, "rev-vdW-DF2": 5.5, "RPBE": null, "ωB97M-V on a cluster": 3.5}, "spread_in_decades": 2.0}, {"celsius": 200, "log10_per_second": {"r²SCAN+rVV10": 6.3, "HSE06-D3(BJ)": 6.2, "rev-vdW-DF2": 6.9, "RPBE": null, "ωB97M-V on a cluster": 5.3}, "spread_in_decades": 1.6}, {"celsius": 300, "log10_per_second": {"r²SCAN+rVV10": 7.3, "HSE06-D3(BJ)": 7.2, "rev-vdW-DF2": 7.8, "RPBE": null, "ωB97M-V on a cluster": 6.5}, "spread_in_decades": 1.3}, {"celsius": 400, "log10_per_second": {"r²SCAN+rVV10": 7.9, "HSE06-D3(BJ)": 7.9, "rev-vdW-DF2": 8.4, "RPBE": null, "ωB97M-V on a cluster": 7.3}, "spread_in_decades": 1.1}]}, {"of": "Backwards from the path's end over saddle 1. The molecule can desorb instead, so this doesn't rank gases by how readily they react.", "rates": [{"celsius": 100, "log10_per_second": {"r²SCAN+rVV10": 3.0, "HSE06-D3(BJ)": 1.8, "rev-vdW-DF2": 3.3, "RPBE": null, "ωB97M-V on a cluster": 0.4}, "spread_in_decades": 2.9}, {"celsius": 200, "log10_per_second": {"r²SCAN+rVV10": 4.7, "HSE06-D3(BJ)": 3.7, "rev-vdW-DF2": 5.0, "RPBE": null, "ωB97M-V on a cluster": 2.6}, "spread_in_decades": 2.4}, {"celsius": 300, "log10_per_second": {"r²SCAN+rVV10": 5.8, "HSE06-D3(BJ)": 5.0, "rev-vdW-DF2": 6.0, "RPBE": null, "ωB97M-V on a cluster": 4.1}, "spread_in_decades": 1.9}, {"celsius": 400, "log10_per_second": {"r²SCAN+rVV10": 6.6, "HSE06-D3(BJ)": 5.9, "rev-vdW-DF2": 6.8, "RPBE": null, "ωB97M-V on a cluster": 5.1}, "spread_in_decades": 1.7}]}]}, "notes": ["A separate search over sites and conformers found no product of this equation alone that lies more than 0.05 eV below this path's.", "HSE06-D3(BJ)'s exact exchange is on VASP's coarser grid (PRECFOCK = Fast). "], "states": {"about": "All of these are r²SCAN+rVV10's, unless a key names another method. An atom's number is its place in the cell, and a bonded neighbour is any atom within about 1.3 times the sum of the covalent radii, which at a saddle can be a mere contact. Energies count from the surface before the step, with any arriving gas far away. An imaginary wavenumber is from DFT's curvature along a direction that the optimiser's model gave, so its size is roughly a lower limit. Stiff vibrations are the harmonic ones above 1300 cm⁻¹, of the atoms around the reacting bonds alone. A slab's gap and edges are those of the whole thin slab at its k-points, surface states and underside included, so they aren't the material's own. Where a molecule has no bound empty level, its LUMO is a state of its box. The dipole is the whole cell's, and is positive where its positive end is on top. Bader's charges are from VASP's smooth valence density, in basins that critic2 found, and in tests lay up to 0.23 e from those of our DFT code (about 6% of Si's, and 10% of H's). ", "in_order": [{"state": "the surface before the step", "is": "a minimum", "lengths_Å": {"O105–H109": 0.96, "H102–O105": 2.31, "O98–H102": 0.97}, "stiff_vibrations_per_cm": [3705, 3773], "bonded_neighbours_Å": {"O98": "H102 0.97, Si74 1.63", "H102": "O98 0.97", "O105": "H109 0.96, Si81 1.63", "H109": "O105 0.96"}, "bader_charges_e": {"O98": -1.49, "H102": 0.69, "O105": -1.47, "H109": 0.68}, "gap_eV": {"r²SCAN+rVV10": 6.71, "HSE06-D3(BJ)": 7.75}, "band_edges_from_the_vacuum_eV": {"r²SCAN+rVV10": {"highest_filled": -8.31, "lowest_empty": -1.59}, "HSE06-D3(BJ)": {"highest_filled": -9.19, "lowest_empty": -1.44}}, "dipole_e_Å": -0.1}, {"state": "the arriving gas", "is": "a molecule of TiBr₄", "lengths_Å": {"Ti113–Br115": 2.32}, "bonded_neighbours_Å": {"Ti113": "Br115 2.32, Br116 2.32, Br114 2.32, Br117 2.32", "Br115": "Ti113 2.32"}, "bader_charges_e": {"Ti113": 1.85, "Br115": -0.46}, "homo_lumo_gap_eV": {"r²SCAN+rVV10": 3.41, "HSE06-D3(BJ)": 4.31}}, {"state": "the adsorbed complex", "is": "a minimum off the path, the lowest that was found with the gas whole, which may lie at another site", "energy_eV": -0.69, "lengths_Å": {"Ti113–Br115": 2.38, "Ti113–O105": 2.24, "Ti113–H109": 2.72}, "stiff_vibrations_per_cm": [3536, 3699], "bonded_neighbours_Å": {"O105": "H109 0.98, Si81 1.66, Ti113 2.24", "H109": "O105 0.98", "Ti113": "O105 2.24, Br116 2.34, Br117 2.35, Br115 2.38, Br114 2.40", "Br115": "Ti113 2.38"}, "bader_charges_e": {"O105": -1.51, "H109": 0.71, "Ti113": 1.92, "Br115": -0.5, "sum over the atoms from the gas": 0.01}, "gap_eV": {"r²SCAN+rVV10": 2.78, "HSE06-D3(BJ)": 3.7}, "dipole_e_Å": -0.37, "other_bonds_since_the_reactants": "O105–Ti113 formed"}, {"state": "the path's start", "is": "a minimum", "energy_eV": -0.52, "lengths_Å": {"H109–Br115": 2.65, "Ti113–O98": 2.31, "O105–H109": 0.96, "H102–O105": 2.17, "Ti113–Br115": 2.43, "O98–H102": 0.98}}, {"state": "saddle 1", "is": "a saddle", "energy_eV": -0.03, "lengths_Å": {"H109–Br115": 2.12, "Ti113–O98": 1.96, "O105–H109": 1.01, "H102–O105": 1.18, "Ti113–Br115": 2.68, "O98–H102": 1.31}, "angles_deg": {"O105–H109–Br115": 146, "Ti113–Br115–H109": 88, "Br115–Ti113–O98": 84, "H102–O98–Ti113": 111}, "imaginary_wavenumber_per_cm": 724, "stiff_vibrations_per_cm": [1680, 2998], "bonded_neighbours_Å": {"O98": "Si74 1.67, Ti113 1.96", "H102": "O105 1.18", "O105": "H109 1.01, H102 1.18, Si81 1.70", "H109": "O105 1.01", "Ti113": "O98 1.96, Br114 2.35, Br117 2.35, Br116 2.39, Br115 2.68", "Br115": "Ti113 2.68"}, "bader_charges_e": {"O98": -1.44, "H102": 0.66, "O105": -1.44, "H109": 0.66, "Ti113": 1.97, "Br115": -0.62}, "gap_eV": {"r²SCAN+rVV10": 2.42, "HSE06-D3(BJ)": 3.35}, "dipole_e_Å": -0.48}, {"state": "intermediate 1", "is": "a minimum", "energy_eV": -0.59, "lengths_Å": {"H109–Br115": 1.8, "Ti113–O98": 1.79, "O105–H109": 1.13, "H102–O105": 0.98, "Ti113–Br115": 2.81, "O98–H102": 3.63}}, {"state": "saddle 2", "is": "a saddle", "energy_eV": -0.58, "lengths_Å": {"H109–Br115": 1.6, "Ti113–O98": 1.79, "O105–H109": 1.33, "H102–O105": 0.97, "Ti113–Br115": 3.04, "O98–H102": 3.64}, "angles_deg": {"O105–H109–Br115": 177, "Ti113–Br115–H109": 90, "Br115–Ti113–O98": 82, "H102–O98–Ti113": 89}, "stiff_vibrations_per_cm": [3631], "bonded_neighbours_Å": {"O98": "Si74 1.63, Ti113 1.79", "H102": "O105 0.97", "O105": "H102 0.97, Si81 1.67", "H109": "Br115 1.60", "Ti113": "O98 1.79, Br116 2.36, Br117 2.37, Br114 2.37, Br115 3.04", "Br115": "H109 1.60, Ti113 3.04"}, "bader_charges_e": {"O98": -1.36, "H102": 0.72, "O105": -1.44, "H109": 0.43, "Ti113": 1.99, "Br115": -0.45}, "gap_eV": {"r²SCAN+rVV10": 2.9, "HSE06-D3(BJ)": 3.82}, "dipole_e_Å": -0.45}, {"state": "the path's end", "is": "a minimum", "energy_eV": -0.66, "lengths_Å": {"H109–Br115": 1.46, "Ti113–O98": 1.77, "O105–H109": 1.76, "H102–O105": 0.97, "Ti113–Br115": 4.32, "O98–H102": 3.55}, "stiff_vibrations_per_cm": [2174, 3749], "bonded_neighbours_Å": {"O98": "Si74 1.64, Ti113 1.77", "H102": "O105 0.97", "O105": "H102 0.97, Si81 1.64", "H109": "Br115 1.46", "Ti113": "O98 1.77, Br116 2.33, Br117 2.34, Br114 2.34", "Br115": "H109 1.46"}, "bader_charges_e": {"O98": -1.34, "H102": 0.7, "O105": -1.48, "H109": 0.26, "Ti113": 1.97, "Br115": -0.27}, "gap_eV": {"r²SCAN+rVV10": 3.29, "HSE06-D3(BJ)": 4.26}, "dipole_e_Å": -0.27}, {"state": "the surface after the step", "is": "a minimum", "lengths_Å": {"Ti113–O98": 1.76, "H102–O105": 0.97, "O98–H102": 3.7}, "stiff_vibrations_per_cm": [3755], "bonded_neighbours_Å": {"O98": "Si74 1.64, Ti113 1.76", "H102": "O105 0.97", "O105": "H102 0.97, Si81 1.62", "Ti113": "O98 1.76, Br114 2.33, Br116 2.33, Br117 2.36"}, "bader_charges_e": {"O98": -1.33, "H102": 0.69, "O105": -1.49, "Ti113": 1.98}, "gap_eV": {"r²SCAN+rVV10": 3.53, "HSE06-D3(BJ)": 4.42}, "band_edges_from_the_vacuum_eV": {"r²SCAN+rVV10": {"highest_filled": -7.87, "lowest_empty": -4.34}, "HSE06-D3(BJ)": {"highest_filled": -8.35, "lowest_empty": -3.93}}, "dipole_e_Å": -0.16}, {"state": "the leaving gas", "is": "a molecule of HBr", "lengths_Å": {"H109–Br115": 1.42}, "stiff_vibrations_per_cm": [2646], "bonded_neighbours_Å": {"H109": "Br115 1.42", "Br115": "H109 1.42"}, "bader_charges_e": {"H109": 0.13, "Br115": -0.13}, "homo_lumo_gap_eV": {"r²SCAN+rVV10": 6.78, "HSE06-D3(BJ)": 7.31}}]}, "structures": {"about": "Positions in Å of the reacting groups and the atoms that hold them, with the vacuum along +z. The slab is periodic in its plane, so two bonded atoms may be printed a cell apart. The minima and saddles are r²SCAN+rVV10's.", "the path's start": "Si74 1.23 10.63 12.38; Si81 5.04 12.35 12.73; O98 1.62 11.21 13.90; H102 2.59 11.36 13.98; O105 4.74 11.53 14.11; H109 4.71 12.01 14.95; Ti113 1.06 10.91 16.13; Br114 0.68 10.72 18.43; Br115 2.59 12.79 16.34; Br116 1.88 8.74 15.76; Br117 -1.13 11.36 15.46", "saddle 1": "Si74 1.37 10.62 12.43; Si81 5.02 12.39 12.64; O98 1.97 11.11 13.91; H102 3.26 11.33 13.91; O105 4.39 11.64 14.04; H109 4.25 12.24 14.83; Ti113 1.25 11.04 15.73; Br114 2.44 10.06 17.50; Br115 2.82 13.18 16.10; Br116 -0.01 9.07 15.23; Br117 -0.60 12.38 16.27", "saddle 2": "Si74 1.17 10.56 12.35; Si81 5.10 12.25 12.71; O98 1.23 11.16 13.86; H102 4.80 10.57 14.25; O105 4.89 11.54 14.21; H109 4.06 12.14 15.06; Ti113 0.99 10.70 15.57; Br114 2.80 9.39 16.38; Br115 3.03 12.90 16.02; Br116 -0.59 8.97 15.31; Br117 -0.34 12.23 16.80", "the path's end": "Si74 1.16 10.55 12.34; Si81 5.10 12.26 12.77; O98 1.19 11.12 13.88; H102 4.68 10.69 14.35; O105 4.95 11.62 14.26; H109 4.20 12.76 15.37; Ti113 0.80 10.67 15.56; Br114 2.77 9.99 16.63; Br115 3.65 13.88 16.13; Br116 -0.66 8.87 15.45; Br117 -0.25 12.47 16.61"}, "run_times": ["search for the step's paths with the learned potential PET-MAD and D3(BJ) (117 atoms): 2,661 s on 16 vCPUs (AMD EPYC).", "first guesses at the step's saddles with the learned potential PET-MAD and D3(BJ) (117 atoms): 438 s on 16 vCPUs (AMD EPYC).", "searches for saddles and their ends with a learned potential, and not DFT, 3 runs (117 atoms): 22 to 241 s each on one shared H100.", "relaxations with a learned potential, and not DFT, 2 runs (115 to 117 atoms): 19 to 26 s each on one shared H100.", "checks of the proposed structures with the learned potential PET-MAD and D3(BJ), 2 runs (117 atoms): 42 to 267 s each on 8 vCPUs (AMD EPYC).", "search for the lowest product with the learned potential PET-MAD and D3(BJ) (117 atoms): 458 s on 16 vCPUs (AMD EPYC).", "single points of a molecule or a capped cluster in HSE06-D3(BJ), ωB97M-V, r²SCAN+rVV10, in a triple-zeta basis, in PySCF, 3 runs (2 to 12 atoms): 10 to 73 s each on 8 vCPUs (Intel Xeon).", "single points of a molecule or a capped cluster in HSE06-D3(BJ), ωB97M-V, r²SCAN+rVV10, in a triple-zeta basis, in PySCF, 5 runs (15 to 17 atoms): 150 to 606 s each on 16 vCPUs (AMD EPYC)."]}